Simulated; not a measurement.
{"formula": "NbNiSe2", "space_group": "P2_1/c", "property": "band gap", "method": {"name": "HSE06, without phonons or spin–orbit coupling", "program": "dft", "known_error": "In our tests HSE06 closed several narrow gaps, of up to 0.3 eV, and an optical one of 0.75 eV. A zero can also be false where the real crystal has a lower symmetry."}, "notes": ["The calculation keeps the crystal's symmetry, so it could miss a gap that needs orbitals or charges to order, or atoms to pair."], "values": {"band_gap_eV": 0.0}, "structure": {"cell": {"a": 7.62, "b": 6.06, "c": 7.704, "beta": 119.35}, "sites": [["Ni", "4e", 0.1317, 0.1414, 0.0632], ["Nb", "4e", 0.0228, 0.5187, 0.8153], ["Se", "4e", 0.216, 0.7482, 0.6342], ["Se", "4e", 0.317, 0.2448, 0.9034]], "relaxed_in": "r²SCAN+rVV10", "starting_structure": "a calculated one from the Alexandria database"}, "ground_state": {"method": "r²SCAN+rVV10", "program": "dft", "energy_above_hull_meV_per_atom": 64, "band_gap_eV": 0.0, "magnetic_order": "none"}, "notes_on_the_results": {"notes": ["The valence and conduction bands overlap, by at least 0.11 eV."]}, "run_times": {"this_property": ["HSE06 single point with band energies (16 atoms, 60 k-points, bands at 11 k-points): 60 s on 16 vCPUs (AMD EPYC).", "HSE06 single point (16 atoms, 60 k-points): 51 s on 16 vCPUs (AMD EPYC).", "Together these used 30 vCPU-minutes."]}}